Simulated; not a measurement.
{"formula": "Cs2SnF6", "space_group": "P-3m1", "property": "electronic permittivity and Born charges", "method": {"name": "HSE06 perturbation theory, with the ions held, on the structure from r²SCAN", "program": "dft", "known_error": "In our tests of HSE06 on 19 crystals without moments, the electronic permittivity was typically 2% from the measured one, and at worst 35% too low."}, "notes": ["The indices and the reflectance, at normal incidence, hold well below the gap and above the vibrations, and the polarisability is by Clausius and Mossotti's relation. A single permittivity is a mean over directions, and the single index and the reflectance follow from the mean electronic permittivity. The principal indices are listed lowest first, and the birefringence is their spread.", "Tensors have x along a and y in the plane of a and b, and a Born tensor is that of the atom at its site's listed position, with a row for each direction of the field.", "The structure's stability wasn't tested in HSE06.", "The values leave out spin–orbit coupling.", "The remaining notes are on the crystal's structure and ground state.", "The gap of a halide in r²SCAN is typically 25 to 35% too narrow, by our tests."], "caution": "The crystal's structure or ground state is in some doubt; see the notes after the results.", "values": {"electronic_permittivity": 2.16, "refractive_index": 1.47, "principal_refractive_indices": [1.457, 1.476, 1.476], "birefringence": 0.019, "reflectance_below_the_gap": 0.036, "electronic_polarisability_Å3_per_formula_unit": 11.5, "electronic_permittivity_tensor": [[2.18, 0, 0], [0, 2.18, 0], [0, 0, 2.12]], "born_charges_e": [{"site": "Cs", "mean": 1.35, "tensor": [[1.37, 0, 0], [0, 1.37, 0], [0, 0, 1.31]]}, {"site": "Sn", "mean": 3.66, "tensor": [[3.75, 0, 0], [0, 3.75, 0], [0, 0, 3.48]]}, {"site": "F", "mean": -1.06, "tensor": [[-1.15, 0.11, 0.25], [0.11, -1.02, -0.14], [0.26, -0.15, -1.02]]}]}, "structure": {"cell": {"a": 6.328, "c": 4.998}, "sites": [["Cs", "2d", "1/3", "2/3", 0.3019], ["Sn", "1a", 0, 0, 0], ["F", "6i", 0.1504, 0.8496, 0.7809]], "relaxed_in": "r²SCAN", "starting_structure": "a calculated one from the Materials Project"}, "ground_state": {"method": "r²SCAN", "program": "dft", "energy_above_hull_meV_per_atom": 0, "magnetic_order": "none"}, "notes_on_the_results": {"notes": ["The remaining notes are on the crystal's structure and ground state.", "Learned potentials relaxed some other structures of this formula and put them higher, and DFT didn't calculate them, so one may still be lower."]}, "run_times": {"this_property": ["HSE06 single point (9 atoms, 18 k-points): 7 s on 16 vCPUs (AMD EPYC).", "HSE06 DFPT permittivity and Born charges with their ground state (9 atoms, 18 k-points, 32-point k-mesh for the field's response in a reduced basis, 384-point k-mesh for the sum of the electric susceptibility, 3×3×3 k-mesh for the exact exchange in that response): 15 min on 32 vCPUs (AMD EPYC).", "Together these used 7.8 vCPU-hours."]}}